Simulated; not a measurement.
{"formula": "Li2Sc2Pd2PbSn", "space_group": "P-4m2", "property": "refractive index and optical absorption", "method": {"name": "r²SCAN by independent particles, moved to HSE06's gap, without excitons, local fields, phonons or spin–orbit coupling", "program": "dft", "known_error": "In our tests on 54 crystals with direct gaps over 1.2 eV, it missed the refractive index measured below the gap by 3% on average, while Abbe numbers were about a quarter too high, and absorption near the edge was often only half the measured."}, "notes": ["If p, d or f levels of Pb form a band edge, spin–orbit coupling mixes them, which can brighten a weak or forbidden transition, though not one that parity forbids.", "The onsets share the error of HSE06's gap. In our tests on nine compounds of Pd, Pt or Ir without moments, none an oxide, fluoride or chloride, HSE06 missed the measured gap by 0.3 eV on average, either way.", "The remaining notes are on the crystal's structure and ground state.", "Without spin–orbit coupling, the gap in r²SCAN of a compound of Pb, Bi or Po can be far wider than the real one, as it is in PbTe and Bi₂Te₃."], "structure": {"cell": {"a": 4.625, "c": 6.546}, "sites": [["Li", "2g", 0, 0.5, 0.255], ["Sc", "1a", 0, 0, 0], ["Sc", "1c", 0.5, 0.5, 0.5], ["Pd", "2g", 0, 0.5, 0.7398], ["Pb", "1b", 0.5, 0.5, 0], ["Sn", "1d", 0, 0, 0.5]], "relaxed_in": "r²SCAN", "starting_structure": "a calculated one from the Open Quantum Materials Database"}, "values": {"refractive_index_at_long_wavelengths": 4.48, "electronic_permittivity": 20.1, "refractive_index_at_589_nm": 4.54, "birefringence_at_long_wavelengths": 0.006, "birefringence_at_589_nm": 0.002, "abbe_number": null, "onset_of_direct_absorption_at_1_per_μm_eV": 1.08, "onset_above_band_gap_eV": 0.56, "onset_of_direct_absorption_at_10_per_μm_eV": 1.13, "direct_absorption_at_589_nm_per_μm": 40, "efficiency_of_an_ideal_solar_cell_0.5_μm_thick_by_direct_absorption_percent": 11.1}, "ground_state": {"method": "r²SCAN", "program": "dft", "energy_above_hull_meV_per_atom": 0, "magnetic_order": "none"}, "notes_on_the_results": {"notes": ["Every transition is moved up by 0.13 eV, which makes the least direct gap 0.67 eV, as in HSE06. The band gap in HSE06 is 0.52 eV, and without phonons nothing is absorbed between the two.", "The transition across r²SCAN's least direct gap, at Γ, is weak: its Kane energy 2|p|²/m is 0.03 eV, as a mean over polarisations (0.05 across c and 0.00 along c). That is summed over the 3 transitions within about 0.03 eV of the lowest. The first transition at that point whose mean Kane energy is 1 eV or more lies 1.76 eV higher.", "Direct absorption that is under 1 per μm, but can still matter in a thick piece, begins at the least direct gap of 0.67 eV.", "Up to 8 eV, the mean ε₂, smoothed by 0.1 eV, has peaks of 26 at 2.5 eV and 22 at 3.8 eV.", "Light of 589 nm lies above the direct gap, so the index there is the real part of a complex one, which we haven't tested and which can change fast with the wavelength. The mean index doesn't rise from 656 nm to 486, where it is 4.62 and 4.14, so it has no Abbe number.", "Sunlight (AM1.5G) offers 66.1 mA/cm² above the band gap of 0.52 eV, of which a film 500 nm thick on a mirror, with no reflection at its front, absorbs 47.4 by direct transitions. With only the radiative loss of a perfect absorber with that gap, a film's efficiency would be 11.1%."]}, "run_times": {"this_property": ["HSE06 single point with band energies (8 atoms, 108 k-points, bands at 5 k-points): 29 s on 16 vCPUs (Intel Xeon).", "r²SCAN single point with independent-particle optics (8 atoms, 256 k-points, 95 bands, k·p interpolation between the k-points): 64 s on 4 vCPUs (Intel Xeon).", "r²SCAN single point with independent-particle optics (8 atoms, 256 k-points, 1 k-point for the optics, 32 empty bands): 30 s on 4 vCPUs (Intel Xeon).", "Together these used 14 vCPU-minutes."]}}